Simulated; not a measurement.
{"formula": "Zr3Al", "space_group": "Pm-3m", "property": "Raman spectrum", "method": {"name": "harmonic modes at Γ, from force constants by perturbation theory in r²SCAN", "program": "The DFT code, with our own scripts for the modes and their symmetries", "known_error": "In our tests on 8 metals, half of 23 measured Raman lines were met within 2.1%, but three were 13 to 15% off."}, "notes": ["The k-points can move a metal's low modes far: in our tests a denser mesh raised one by half in one metal, and made a large imaginary one real in another."], "caution": "The crystal's structure or ground state is in some doubt; see the notes after the results.", "structure": {"cell": {"a": 4.377}, "sites": [["Zr", "3c", 0, 0.5, 0.5], ["Al", "1a", 0, 0, 0]], "relaxed_in": "r²SCAN", "starting_structure": "a calculated one from the Materials Project"}, "values": {"lines_allowed_by_symmetry": 0, "strongest_line_cm-1": null, "strongest_line_percent_of_area": null, "strongest_line_efficiency_1e-9_per_cm_per_sr": 0, "total_efficiency_1e-9_per_cm_per_sr": 0, "lines": [], "optical_modes_by_where_symmetry_allows_them": {"infrared": "2T1u", "neither Raman nor infrared": "T2u"}}, "ground_state": {"method": "r²SCAN", "program": "dft", "energy_above_hull_meV_per_atom": 0, "magnetic_order": "none"}, "notes_on_the_results": {"notes": ["There is no first-order Raman line. Weaker scattering by pairs of phonons isn't calculated.", "A separate calculation of its harmonic spectrum, by frozen waves, found no imaginary mode at its own wavevectors.", "The remaining notes are on the crystal's structure and ground state.", "Learned potentials relaxed some other structures of this formula and put them higher, and DFT didn't calculate them, so one may still be lower."]}, "run_times": {"this_property": ["r²SCAN DFPT Γ-point phonons with their ground state (4 atoms, 2,916 k-points): 1.7 min on 16 vCPUs (AMD EPYC)."]}}